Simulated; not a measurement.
{"formula": "Ta4Mo3Pt", "space_group": "Pmmm", "property": "electric field gradients and quadrupole couplings", "method": {"name": "r²SCAN", "program": "dft", "known_error": "These runs use's own PAW data, which differ from the ground state's."}, "notes": ["The gradients are for atoms at rest. Vzz is the tensor's principal value of largest size. A coupling is the size of eQVzz/h, for the isotope's tabulated quadrupole moment Q (Stone, IAEA, INDC(NDS)-0833, 2021). A site's number counts its element's sites in the structure's order.", "Spin–orbit coupling is left out, which can move the gradients at and beside Ta and Pt. In our tests it moved some heavy elements' by next to nothing, and Bi's in Bi₂Se₃ by over half.", "We haven't compared a gradient at Pt with measurement, so the known error doesn't cover it."], "caution": "Some of these results are doubtful; see the notes after them.", "structure": {"cell": {"a": 3.257, "b": 4.539, "c": 8.993}, "sites": [["Ta", "1a", 0, 0, 0], ["Ta", "1c", 0, 0, 0.5], ["Ta", "2r", 0, 0.5, 0.2443], ["Mo", "1f", 0.5, 0.5, 0], ["Mo", "2s", 0.5, 0, 0.2571], ["Pt", "1h", 0.5, 0.5, 0.5]], "relaxed_in": "r²SCAN", "starting_structure": "a calculated one from the Alexandria database"}, "values": {"sites": {"Ta1": {"Vzz_1e21_V_per_m2": 4.97, "asymmetry": 0.85, "isotope": "181Ta", "quadrupole_coupling_size_MHz": 381, "highest_NQR_line_MHz": 75.2}, "Ta2": {"Vzz_1e21_V_per_m2": 10.5, "asymmetry": 0.0, "isotope": "181Ta", "quadrupole_coupling_size_MHz": 805, "highest_NQR_line_MHz": 173}, "Ta3": {"Vzz_1e21_V_per_m2": 4.58, "asymmetry": 0.55, "isotope": "181Ta", "quadrupole_coupling_size_MHz": 351, "highest_NQR_line_MHz": 72.8}, "Mo1": {"Vzz_1e21_V_per_m2": -0.92, "asymmetry": 0.21, "isotope": "95Mo", "quadrupole_coupling_size_MHz": 0.49, "highest_NQR_line_MHz": 0.146}, "Mo2": {"Vzz_1e21_V_per_m2": -5.32, "asymmetry": 0.25, "isotope": "95Mo", "quadrupole_coupling_size_MHz": 2.83, "highest_NQR_line_MHz": 0.839}, "Pt": {"Vzz_1e21_V_per_m2": 21.7, "asymmetry": 0.26, "Vzz_axis": "along a"}}}, "ground_state": {"method": "r²SCAN", "program": "dft", "energy_above_hull_meV_per_atom": 20, "magnetic_order": "none"}, "notes_on_the_results": {"notes": ["By Löwdin's projections in the DFT code, Pt's d orbitals hold 8.77 electrons, and dxy + dx²−y² − (dxz + dyz)/2 − dz² is −0.07, with z along the axis of Vzz. These counts move charge from anions to cations, so they compare only between sites with like neighbours, and to about 0.03 electron. A positive imbalance makes Vzz more positive, but uneven p orbitals, which aren't counted, often outweigh it.", "The gradient at Pt is what is left of large parts that cancel.", "At Ta1, Ta2, Ta3, Mo1 and Mo2, a coarser mesh of k-points may change the gradient by up to a quarter, or by 0.04 × 10²¹ V/m² where it is small.", "Where the asymmetry is near 1, Vzz's sign and axis say little."]}, "run_times": {"this_property": ["r²SCAN single point with electric field gradients (8 atoms, 3,024 k-points): 94 s on 4 vCPUs (Intel Xeon).", "r²SCAN single point with electric field gradients on a coarser k-mesh as a check (8 atoms, 1,400 k-points): 1.9 min on 4 vCPUs (Intel Xeon).", "r²SCAN single point (8 atoms, 640 k-points): 28 s on 4 vCPUs (AMD EPYC).", "Together these used 16 vCPU-minutes."]}}